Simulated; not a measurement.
{"formula": "La21Mn8C12Sb7", "space_group": "Fm-3m", "property": "altermagnetism and spin splitting", "method": {"name": "r²SCAN", "program": "dft", "known_error": "Its classing of a given order agreed with a second analysis for all 137 antiferromagnets in our tests, so it is as sure as the calculated order and structure."}, "notes": ["These values belong to the calculated collinear order, which may well not be the real one, and another order would have others.", "The values leave out spin–orbit coupling.", "The remaining notes are on the crystal's structure and ground state.", "r²SCAN can give a metal moments that are too large, or that the real one lacks, and can choose the wrong order."], "caution": "The crystal's structure or ground state is in some doubt; see the notes after the results.", "values": {"is_altermagnet": false, "largest_spin_moment_within_a_sphere_μB": 2.38}, "structure": {"cell": {"a": 16.609}, "sites": [["La", "4a", 0, 0, 0], ["La", "32f", 0.1369, 0.1369, 0.1369], ["La", "48i", 0.5, 0.1702, 0.1702], ["Mn", "32f", 0.3065, 0.3065, 0.3065], ["C", "48g", 0.1043, 0.25, 0.25], ["Sb", "4b", 0.5, 0.5, 0.5], ["Sb", "24e", 0.2065, 0, 0]], "relaxed_in": "r²SCAN", "starting_structure": "a measured one from the Crystallography Open Database"}, "ground_state": {"method": "r²SCAN", "program": "dft", "energy_above_hull_meV_per_atom": 0, "magnetic_order": "antiferromagnetic"}, "notes_on_the_results": {"notes": ["In the calculated order, spins are opposed in 2/3 of the Mn–Mn pairs at 2.65 Å. The real crystal's pattern can be another.", "It isn't an altermagnet, since an inversion takes one spin's atoms to the other's, which makes the two spins' bands the same at every k-point. None of the orders that were searched is one.", "The remaining notes are on the crystal's structure and ground state.", "In its magnetic order, a distortion strains the crystal by up to 0.3% and shifts atoms by up to 0.04 Å, which is averaged out in the structure that is given."]}}